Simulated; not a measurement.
{"formula": "GeSb4S7", "space_group": "P-3m1", "property": "refractive index and optical absorption", "method": {"name": "r²SCAN+rVV10 by independent particles, moved to HSE06's gap, without excitons, local fields, phonons or spin–orbit coupling", "program": "dft", "known_error": "In our tests on 54 crystals with direct gaps over 1.2 eV, it missed the refractive index measured below the gap by 3% on average, while Abbe numbers were about a quarter too high, and absorption near the edge was often only half the measured."}, "notes": ["Local fields would lower the index and the absorption most for light polarised perpendicular to its layers. In our tests on four layered semiconductors, that index less the one within the layers was 0.2 to 0.6 too high, so a large birefringence may be half the real one, and a small one many times too small or of the wrong sign. If p, d or f levels of Sb form a band edge, spin–orbit coupling mixes them, which can brighten a weak or forbidden transition, though not one that parity forbids, and can shrink the spread between polarisations.", "The remaining notes are on the crystal's structure and ground state.", "Without spin–orbit coupling, a narrow gap in r²SCAN+rVV10 of a compound of Sb, Te, Hg or Tl can be too wide as well as too narrow."], "caution": "Some of these results are doubtful; see the notes after them.", "values": {"refractive_index_at_long_wavelengths": 4.31, "electronic_permittivity": 18.5, "refractive_index_at_589_nm": 5.91, "refractive_index_at_589_nm_by_polarisation": {"across c": 6.46, "along c": 4.61}, "birefringence_at_long_wavelengths": 0.341, "birefringence_at_589_nm": 1.853, "abbe_number": null, "onset_of_direct_absorption_at_1_per_μm_eV": 1.16, "onset_above_band_gap_eV": 0.37, "onset_of_direct_absorption_at_10_per_μm_eV": 1.52, "direct_absorption_at_589_nm_per_μm": 33, "efficiency_of_an_ideal_solar_cell_0.5_μm_thick_by_direct_absorption_percent": 20.7}, "structure": {"cell": {"a": 3.877, "c": 21.718}, "sites": [["Ge", "1a", 0, 0, 0], ["Sb", "2d", "1/3", "2/3", 0.1544], ["Sb", "2d", "1/3", "2/3", 0.4164], ["S", "1b", 0, 0, 0.5], ["S", "2c", 0, 0, 0.22], ["S", "2d", "1/3", "2/3", 0.6496], ["S", "2d", "1/3", "2/3", 0.9299]], "relaxed_in": "r²SCAN+rVV10", "starting_structure": "a calculated one from the Open Quantum Materials Database"}, "ground_state": {"method": "r²SCAN+rVV10", "program": "dft", "energy_above_hull_meV_per_atom": 87, "magnetic_order": "none"}, "notes_on_the_results": {"notes": ["Every transition is moved up by 0.22 eV, which makes the least direct gap 0.79 eV, as in HSE06. That is also its band gap.", "The transition across r²SCAN+rVV10's least direct gap, at A, is weak: its Kane energy 2|p|²/m is 0.26 eV, as a mean over polarisations (0.00 across c and 0.77 along c). The first transition at that point whose mean Kane energy is 1 eV or more lies 0.85 eV higher.", "Direct absorption that is under 1 per μm, but can still matter in a thick piece, begins at the least direct gap of 0.79 eV.", "Some polarisation reaches 1 per μm at 1.02 eV, and at 1.18 eV all of them do, a spread of 0.16 eV. By axis, it is first reached at 1.18 eV across c and 1.02 eV along c.", "Up to 8 eV, the mean ε₂, smoothed, has peaks of 28 at 2.3 eV, 31 at 3.0 eV and 4.3 at 6.5 eV.", "Light of 589 nm lies above the direct gap, so the index there is the real part of a complex one, which we haven't tested and which can change fast with the wavelength. The mean index doesn't rise from 656 nm to 486, where it is 5.41 and 4.69, so it has no Abbe number.", "Sunlight (AM1.5G) offers 55.1 mA/cm² above the band gap of 0.79 eV, of which a film 500 nm thick on a mirror, with no reflection at its front, absorbs 44.8. With only the radiative loss of a perfect absorber with that gap, a film's efficiency would be 20.7%.", "Spin–orbit coupling, which is left out, narrows the least direct gap by 0.09 eV, and may move the onsets by as much.", "The onsets share the error of HSE06's gap. In our tests on 27 semiconductors to which it gave under 1 eV, HSE06 missed the measured gap by 0.2 eV on average.", "The remaining notes are on the crystal's structure and ground state.", "Another structure of this formula, one built by analogy with a form of SnSb₄S₇, in space group P2_1/m, whose strongest bonds, judged by their lengths, form chains, lies 62 meV per atom below the crystal."]}, "run_times": {"this_property": ["HSE06 single point with band energies (12 atoms, 98 k-points, bands at 4 k-points): 37 s on 16 vCPUs (AMD EPYC).", "r²SCAN+rVV10 single point with independent-particle optics, 2 runs (12 atoms, 144 k-points): 25 s (1 k-point for the optics, 18 empty bands) and 3.1 min (53 empty bands) on 4 vCPUs (AMD EPYC).", "Together these used 24 vCPU-minutes."]}}